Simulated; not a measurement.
{"formula": "Bi(BF4)3", "space_group": "P6_3/m", "property": "effective masses", "method": {"name": "r²SCAN without spin–orbit coupling or phonons, as the bare bands' conductivity masses, averaged over each edge's carriers at 300 K", "program": "The DFT code and BoltzTraP2 26.3.1"}, "notes": ["A carrier's mass is the harmonic mean over directions.", "The distance to the next band is the least at one k-point, among the states within 0.1 eV of the edge.", "Spin–orbit coupling on its heavy atoms can change the masses markedly.", "Spin–orbit coupling splits a degenerate valence top, and can make the holes' density-of-states mass lighter.", "Values are capped at 50 mₑ. A heavier mass is only rough, and the interpolation's noise can make it far too light.", "The remaining notes are on the crystal's structure and ground state.", "Without spin–orbit coupling, the gap in r²SCAN of a compound of Pb, Bi or Po can be far wider than the real one, as it is in PbTe and Bi₂Te₃.", "With spin–orbit coupling a gap in r²SCAN is usually too narrow, so it needn't be nearer the real one than the gap without."], "caution": "Some of these results are doubtful; see the notes after them.", "values": {"electron_mass_mₑ": 2.6, "electron_masses_by_direction_mₑ": {"in the ab plane": 5.5, "along c": 1.2}, "electron_density_of_states_mass_mₑ": 4.3, "effective_density_of_conduction_states_at_300_K_per_cm3": 2.3e+20, "conduction_bottom_at": "K", "distance_to_the_next_conduction_band_eV": 0.0, "hole_mass_mₑ": 12, "hole_masses_by_direction_mₑ": {"in the ab plane": "over 50", "along c": 4.2}, "hole_density_of_states_mass_mₑ": 21, "effective_density_of_valence_states_at_300_K_per_cm3": 2.5e+21, "valence_top_at": "H", "distance_to_the_next_valence_band_eV": 0.0}, "structure": {"cell": {"a": 8.947, "c": 5.754}, "sites": [["Bi", "2c", "1/3", "2/3", 0.25], ["B", "6h", 0.3836, 0.0923, 0.25], ["F", "6h", 0.0245, 0.4738, 0.25], ["F", "6h", 0.2123, 0.0115, 0.25], ["F", "12i", 0.2018, 0.7456, 0.5515]], "relaxed_in": "r²SCAN", "starting_structure": "a guess, made by putting other elements into another crystal's structure, and relaxing or resizing it with learned potentials"}, "ground_state": {"method": "r²SCAN", "program": "dft", "energy_above_hull_meV_per_atom": 0, "magnetic_order": "none"}, "notes_on_the_results": {"notes": ["Holes, whose edge lies at H: 150 mₑ in the ab plane and 4.21 along c, with a harmonic mean of 11.9. Their density-of-states mass, with all bands and valleys, is 21.4 mₑ. Two bands meet at the edge."], "on_the_method": {"known_error": "We have no test on bands as narrow as its holes', whose masses depend strongly on the functional, and whose real carriers often hop as small polarons."}}, "run_times": {"this_property": ["r²SCAN single point with band energies, 5 runs (32 atoms, 36 k-points): from 11 s (bands at 20 k-points) to 49 s (bands at 320 k-points) on 16 vCPUs (AMD EPYC), summing to 2.5 min.", "r²SCAN single point with band energies (32 atoms, 36 k-points, bands at 1 k-point): 16 s on 4 vCPUs (AMD EPYC).", "BoltzTraP2, band interpolation and Boltzmann transport (32 atoms, 16 bands, 265 irreducible k-points): 5 s on 4 vCPUs (AMD EPYC).", "Together these used 41 vCPU-minutes."]}}